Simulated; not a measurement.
{"material": "PtSe₂ on ZrSe₃", "family": "stacked monolayers of unlike semiconductors", "design": {"first": "ZrSe3", "second": "PtSe2"}, "what": "The band offsets of one monolayer on another. The barrier for an electron is the second sheet's conduction edge less the first's, and for a hole the first's valence edge less the second's. Where a sheet's two faces are of different elements, the one named last faces the other sheet. A polar sheet's free structure may be given either way up. No sheet's stability was tested. Structures are Cartesian, in Å.", "method": "Each free sheet is relaxed in r²SCAN+rVV10 within its structure type, after a rough relaxation in PBEsol. Its band edges against the vacuum are HSE06's, with r²SCAN's shift by spin–orbit coupling. A slightly strained common cell, relaxed in r²SCAN+rVV10, adds the dipole that joining makes. It stands for a twisted or incommensurate stack, on which the spacing and binding depend. The sheets' mixing of states and screening of each other are left out, as are excitons, and an alloy is one ordered cell. All is in VASP, without spin polarisation.", "check_against_measurements": {"summary": "No barrier for electrons was scored against a measurement in this family. Five between dichalcogenides of Mo, W or Pt were missed by 0.07 eV on average (Baranowski 2017, Li 2021, Catanzaro 2023, Zhao 2024, Zhang 2025). The one that was found for another sheet, from MoS₂ into BN, is converted from two measurements for holes that disagree (Xing 2020, Huberich 2026), and the calculation is 1.3 eV under their mean. The barrier for holes failed its check, mostly through doubtful measurements that it missed by up to 2.8 eV, as from WSe₂ into SnS₂ (Zribi 2019). It was 0.4 to 0.5 eV too small into BN from three dichalcogenides (Ulstrup 2019, Sushko 2020, Magorrian 2022), and 0.4 too large from MoSe₂ into PbI₂ (Xiao 2020). From WS₂ into GaS it is 0.97 eV, against 0.58 for stoichiometric GaS and 0.92 for a sulphur-poor film (Lu 2021). The least change below is a guess from those misses. No binding energy was checked.", "properties": {"barrier for electrons": {"bar": "unchecked", "least_change_taken_as_resolved": "0.6 eV"}}, "failed": {"barrier for holes": "an error in a change of 1.12 eV, against a bar of 0.35 and 1.07 for predicting no change, mostly through three doubtful measurements among nine"}}, "caution": "Some of these results are doubtful; see the notes after them.", "first": {"name": "ZrSe3", "formula": "ZrSe3", "structure_type": "chains of trigonal prisms, like ZrSe₃", "edges_against_the_facing_vacuum_eV": {"r2SCAN": {"valence": -5.631, "conduction": -4.781}, "HSE06": {"valence": -5.872, "conduction": -4.564}, "HSE06_with_spin_orbit_shift": {"valence": -5.779, "conduction": -4.558}}, "edges_in_this_cell's_zone": ["Γ", "0.58 Å⁻¹ from Γ"], "gap_eV": 1.222, "least_direct_gap_eV": 1.316, "vacuum_rise_from_far_to_facing_side_eV": 0.0, "before_relaxing": {"symbols": ["Zr", "Se", "Se", "Se", "Zr", "Se", "Se", "Se"], "cell": [[3.77, 0.0, 0.0], [0.0, 5.41, 0.0], [0.0, 0.0, 20.20238]], "positions": [[2.8275, 0.740069, 8.630233], [0.9425, 1.890623, 7.0], [2.8275, 3.430398, 9.604625], [0.9425, 4.950692, 7.056215], [0.9425, 3.436459, 11.572147], [0.9425, 0.74613, 10.597755], [2.8275, 2.285904, 13.20238], [2.8275, 4.635835, 13.146165]]}, "relaxed": {"symbols": ["Zr", "Se", "Se", "Se", "Zr", "Se", "Se", "Se"], "cell": [[3.763781, 0.0, 0.0], [0.0, 5.453173, 0.0], [0.0, 0.0, 20.240007]], "positions": [[2.822836, 0.739144, 8.64573], [0.940945, 1.901928, 7.0], [2.822836, 3.465939, 9.609542], [0.940945, 5.005818, 7.026639], [0.940945, 3.470714, 11.594277], [0.940945, 0.743919, 10.630465], [2.822836, 2.307929, 13.240007], [2.822836, 4.657212, 13.213368]]}}, "second": {"name": "PtSe2", "formula": "PtSe2", "structure_type": "octahedra, like CdI₂", "edges_against_the_facing_vacuum_eV": {"r2SCAN": {"valence": -5.928, "conduction": -4.34}, "HSE06": {"valence": -6.099, "conduction": -4.167}, "HSE06_with_spin_orbit_shift": {"valence": -5.895, "conduction": -4.154}}, "edges_in_this_cell's_zone": ["Γ", "0.49 Å⁻¹ from Γ"], "gap_eV": 1.741, "least_direct_gap_eV": 2.075, "vacuum_rise_from_far_to_facing_side_eV": 0.0, "before_relaxing": {"symbols": ["Se", "Pt", "Se"], "cell": [[3.6608, 0.0, 0.0], [-1.8304, 3.170346, 0.0], [0.0, 0.0, 16.888908]], "positions": [[-0.0, 2.113564, 7.0], [0.0, 0.0, 8.444454], [1.8304, 1.056782, 9.888908]]}, "relaxed": {"symbols": ["Se", "Pt", "Se"], "cell": [[3.688999, 0.0, 0.0], [-1.844499, 3.194767, 0.0], [0.0, 0.0, 16.65252]], "positions": [[-0.0, 2.129845, 7.0], [-0.0, 0.0, 8.32626], [1.844499, 1.064922, 9.65252]]}}, "alignment": "type I, with both carriers lowest in ZrSe₃", "barriers_from_first_into_second_eV": {"electron": 0.488, "hole": 0.031}, "stack": {"principal_strains": [[-0.0019, -0.0195], [0.0207, 0.0019]], "spacing_A": 3.46, "rigid_binding_meV_per_A2": 16.14, "rise_of_second_sheet_by_the_dipole_eV": 0.085, "before_relaxing": {"symbols": ["Zr", "Se", "Se", "Se", "Zr", "Se", "Se", "Se", "Zr", "Se", "Se", "Se", "Zr", "Se", "Se", "Se", "Zr", "Se", "Se", "Se", "Zr", "Se", "Se", "Se", "Zr", "Se", "Se", "Se", "Zr", "Se", "Se", "Se", "Zr", "Se", "Se", "Se", "Zr", "Se", "Se", "Se", "Zr", "Se", "Se", "Se", "Zr", "Se", "Se", "Se", "Se", "Pt", "Se", "Se", "Pt", "Se", "Se", "Pt", "Se", "Se", "Pt", "Se", "Se", "Pt", "Se", "Se", "Pt", "Se", "Se", "Pt", "Se", "Se", "Pt", "Se", "Se", "Pt", "Se", "Se", "Pt", "Se"], "cell": [[6.508812, 0.0, 0.0], [-0.215861, 18.516612, 0.0], [0.0, 0.0, 26.168527]], "positions": [[3.152133, 12.697631, 8.64573], [5.151871, 13.582631, 7.0], [5.339893, 11.154462, 9.609542], [1.133369, 11.826053, 7.026639], [-0.098275, 12.694811, 11.594277], [4.222778, 14.237981, 10.630465], [4.410799, 11.809812, 13.240007], [6.295674, 10.480288, 13.213368], [1.018506, 9.611529, 8.64573], [3.018243, 10.496529, 7.0], [3.206265, 8.06836, 9.609542], [5.508554, 8.739951, 7.026639], [4.27691, 9.608709, 11.594277], [2.089151, 11.151878, 10.630465], [2.277172, 8.72371, 13.240007], [4.162047, 7.394186, 13.213368], [5.393691, 6.525427, 8.64573], [0.884616, 7.410427, 7.0], [1.072638, 4.982258, 9.609542], [3.374926, 5.653849, 7.026639], [2.143283, 6.522607, 11.594277], [-0.044477, 8.065776, 10.630465], [0.143545, 5.637608, 13.240007], [2.028419, 4.308084, 13.213368], [3.260063, 3.439325, 8.64573], [5.259801, 4.324325, 7.0], [5.447823, 1.896156, 9.609542], [1.241299, 2.567747, 7.026639], [0.009656, 3.436505, 11.594277], [4.330708, 4.979674, 10.630465], [4.51873, 2.551506, 13.240007], [6.403604, 1.221982, 13.213368], [1.126436, 0.353223, 8.64573], [3.126174, 1.238223, 7.0], [3.098335, 17.326666, 9.609542], [5.400623, 17.998258, 7.026639], [4.384841, 0.350403, 11.594277], [2.197081, 1.893572, 10.630465], [2.169241, 17.982016, 13.240007], [4.054116, 16.652492, 13.213368], [5.28576, 15.783733, 8.64573], [0.776686, 16.668733, 7.0], [0.964708, 14.240564, 9.609542], [3.266996, 14.912156, 7.026639], [2.035353, 15.780914, 11.594277], [-0.152407, 17.324083, 10.630465], [0.035614, 14.895914, 13.240007], [1.920489, 13.56639, 13.213368], [4.47652, 14.98329, 19.168527], [3.370131, 16.834951, 17.842267], [2.306916, 14.98329, 16.516007], [1.2437, 13.131628, 19.168527], [0.137311, 14.98329, 17.842267], [5.582908, 13.131629, 16.516007], [4.519692, 11.279967, 19.168527], [3.413304, 13.131629, 17.842267], [2.350088, 11.279968, 16.516007], [1.286872, 9.428306, 19.168527], [0.180483, 11.279967, 17.842267], [5.62608, 9.428307, 16.516007], [4.562864, 7.576645, 19.168527], [3.456476, 9.428306, 17.842267], [2.39326, 7.576646, 16.516007], [1.330044, 5.724984, 19.168527], [0.223656, 7.576645, 17.842267], [5.669253, 5.724984, 16.516007], [4.606037, 3.873322, 19.168527], [3.499648, 5.724984, 17.842267], [2.436432, 3.873323, 16.516007], [1.373216, 2.021661, 19.168527], [0.266828, 3.873322, 17.842267], [5.712425, 2.021662, 16.516007], [4.649209, 0.17, 19.168527], [3.54282, 2.021661, 17.842267], [2.479605, 0.170001, 16.516007], [1.200528, 16.834951, 19.168527], [0.31, 0.17, 17.842267], [5.539736, 16.834952, 16.516007]]}, "relaxed": {"symbols": ["Zr", "Se", "Se", "Se", "Zr", "Se", "Se", "Se", "Zr", "Se", "Se", "Se", "Zr", "Se", "Se", "Se", "Zr", "Se", "Se", "Se", "Zr", "Se", "Se", "Se", "Zr", "Se", "Se", "Se", "Zr", "Se", "Se", "Se", "Zr", "Se", "Se", "Se", "Zr", "Se", "Se", "Se", "Zr", "Se", "Se", "Se", "Zr", "Se", "Se", "Se", "Se", "Pt", "Se", "Se", "Pt", "Se", "Se", "Pt", "Se", "Se", "Pt", "Se", "Se", "Pt", "Se", "Se", "Pt", "Se", "Se", "Pt", "Se", "Se", "Pt", "Se", "Se", "Pt", "Se", "Se", "Pt", "Se"], "cell": [[6.508812, 0.0, 0.0], [-0.215861, 18.516612, 0.0], [0.0, 0.0, 26.340076]], "positions": [[3.152619, 12.697205, 8.648249], [5.175755, 13.575535, 7.0], [5.339797, 11.154642, 9.637017], [1.112392, 11.828979, 7.026921], [-0.10156, 12.698231, 11.630685], [4.222836, 14.23723, 10.642363], [4.386774, 11.811412, 13.288468], [6.324504, 10.483888, 13.24748], [1.019292, 9.611383, 8.648713], [3.042294, 10.489705, 7.000197], [3.208594, 8.069812, 9.635323], [5.487895, 8.743304, 7.026647], [4.279368, 9.610943, 11.63126], [2.089807, 11.152933, 10.641811], [2.253734, 8.737124, 13.268374], [4.181048, 7.392272, 13.270272], [5.394566, 6.525279, 8.647366], [0.908873, 7.403769, 7.000306], [1.072196, 4.982433, 9.633612], [3.353895, 5.656912, 7.026833], [2.146185, 6.527489, 11.623894], [-0.044772, 8.066287, 10.641604], [0.129206, 5.65049, 13.26479], [2.053847, 4.302823, 13.2211], [3.260411, 3.439163, 8.647533], [5.283828, 4.317476, 7.000024], [5.446827, 1.895069, 9.634716], [1.220273, 2.570761, 7.026892], [0.006276, 3.437319, 11.624202], [4.331632, 4.980708, 10.640812], [4.494101, 2.557048, 13.281783], [6.425596, 1.216218, 13.248893], [1.126576, 0.352383, 8.64787], [3.15001, 1.23109, 7.00032], [3.099681, 17.325792, 9.634679], [5.379681, 18.001078, 7.026489], [4.383866, 0.348425, 11.628403], [2.196815, 1.892689, 10.640305], [2.133491, 17.98148, 13.245029], [4.067581, 16.646188, 13.260727], [5.28568, 15.783137, 8.647634], [0.800825, 16.661716, 7.000354], [0.963459, 14.239245, 9.634878], [3.245913, 14.915013, 7.026623], [2.035135, 15.775273, 11.624837], [-0.15361, 17.322203, 10.640827], [0.015762, 14.903593, 13.287961], [1.938907, 13.555063, 13.25459], [4.487003, 14.988347, 19.32128], [3.371705, 16.8356, 18.023385], [2.298303, 14.983246, 16.71218], [1.257171, 13.138141, 19.320565], [0.139483, 14.98322, 18.019525], [5.577995, 13.125154, 16.709655], [4.52582, 11.289156, 19.318731], [3.413645, 13.131328, 18.008992], [2.335464, 11.270341, 16.703801], [1.294108, 9.438548, 19.324987], [0.179507, 11.2795, 18.017228], [5.612224, 9.417189, 16.715233], [4.56968, 7.590975, 19.329046], [3.452979, 9.4285, 18.01701], [2.379998, 7.559155, 16.72511], [1.334566, 5.736606, 19.335039], [0.219947, 7.576549, 18.024477], [5.649237, 5.714086, 16.729109], [4.620841, 3.884476, 19.340076], [3.497639, 5.725062, 18.037045], [2.432358, 3.860971, 16.734831], [1.381396, 2.031061, 19.336324], [0.267074, 3.874379, 18.031179], [5.701754, 2.014481, 16.736717], [4.661975, 0.173706, 19.335453], [3.545279, 2.022698, 18.040034], [2.47471, 0.171301, 16.730891], [1.213074, 16.840417, 19.327892], [0.311497, 0.170109, 18.0294], [5.535214, 16.830873, 16.71736]]}}, "notes_on_the_results": {"warnings": ["One barrier is too near zero for this method to settle the type of alignment."]}, "run_times": ["r²SCAN+rVV10 relaxation of a free sheet in VASP, on 9×6 k-points (8 atoms): 1,345 s on 16 vCPUs (Intel Xeon).", "r²SCAN and HSE06 bands of a free sheet in VASP, on 12×10 k-points (8 atoms): 1,225 s on 60 vCPUs (Intel Xeon).", "r²SCAN bands of a free sheet with spin–orbit coupling in VASP, on 12×10 k-points (8 atoms): 183 s on 60 vCPUs (Intel Xeon).", "r²SCAN+rVV10 relaxation of a free sheet in VASP, on 9×9 k-points (3 atoms): 258 s on 16 vCPUs (Intel Xeon).", "r²SCAN and HSE06 bands of a free sheet in VASP, on 12×12 k-points (3 atoms): 101 s on 16 vCPUs (AMD EPYC).", "r²SCAN bands of a free sheet with spin–orbit coupling in VASP, on 24×24 k-points (3 atoms): 111 s on 16 vCPUs (AMD EPYC).", "r²SCAN+rVV10 search for the stack's spacing in VASP, on 4×2 k-points (78 atoms): 1,741 s on 60 vCPUs (Intel Xeon).", "r²SCAN+rVV10 relaxation of the stack in VASP, on 4×2 k-points (78 atoms): 3,575 s on 60 vCPUs (AMD EPYC).", "r²SCAN+rVV10 energy and dipole of the stack in VASP, on 4×2 k-points (78 atoms): 829 s on 60 vCPUs (AMD EPYC).", "r²SCAN+rVV10 energy and dipole of the stack's lower sheet in VASP, on 4×2 k-points (48 atoms): 855 s on 60 vCPUs (AMD EPYC).", "r²SCAN+rVV10 energy and dipole of the stack's upper sheet in VASP, on 4×2 k-points (30 atoms): 443 s on 60 vCPUs (Intel Xeon)."]}